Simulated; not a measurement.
{"material": "amorphous Ni₅₅Ta₂₀Si₁₅Al₁₀", "nominal_atomic_percent": {"Al": 10.0, "Ni": 55.0, "Si": 15.0, "Ta": 20.0}, "how_its_cells_were_made": "The learned potential PET-MAD-S 1.6 cooled 6 melts of about 100 atoms (starting temperature 2200 to 2700 K) at 24 to 30 K/ps, with its pressure corrected to DFT's, to 45% of their starting temperature, and then to 300 K in a few ps. VASP, in r²SCAN at one k-point, without spin, then relaxed each glass's atoms and volume at 0 K. So fast a quench leaves more disorder than a real glass has, and the composition may really crystallise or unmix.", "cell": "Number 3 of 6. One cell's values scatter about the glass's.", "atoms_in_the_cell": {"Al": 10, "Ni": 55, "Si": 15, "Ta": 20}, "structure": {"method": "A learned potential's quench, relaxed in r²SCAN by VASP.", "cubic_cell_side_angstrom": 10.794, "positions_angstrom": {"Al": [[10.02, 10.48, 3.89], [9.26, 0.66, 0.21], [2.68, 0.26, 1.57], [3.35, 8.3, 9.55], [8.42, 8.12, 4.02], [1.62, 7.61, 0.94], [6.62, 4.46, 6.93], [4.22, 6.27, 1.06], [3.15, 4.39, 2.38], [7.64, 7.78, 6.96]], "Ni": [[3.68, 8.67, 1.16], [5.43, 7.6, 10.43], [4.82, 10.38, 2.32], [3.69, 7.88, 5.43], [3.15, 0.72, 6.77], [0.3, 10.26, 1.67], [4.12, 2.12, 4.94], [8.99, 4.61, 7.26], [9.38, 6.87, 8.48], [3.19, 5.87, 9.32], [5.83, 3.12, 8.89], [6.1, 8.09, 4.85], [9.16, 1.57, 2.64], [0.02, 6.0, 1.55], [10.55, 10.53, 9.07], [7.19, 2.8, 2.79], [8.86, 9.6, 5.99], [10.06, 2.99, 0.67], [10.18, 2.58, 6.99], [1.3, 1.4, 8.22], [2.57, 2.56, 0.87], [4.44, 3.96, 0.26], [2.12, 9.9, 8.27], [0.79, 1.24, 10.7], [0.95, 7.19, 9.53], [6.81, 5.72, 0.61], [7.46, 2.23, 7.04], [0.06, 2.1, 4.51], [7.45, 6.0, 5.4], [7.53, 9.46, 10.69], [9.64, 6.01, 3.86], [4.46, 3.9, 6.45], [7.45, 5.14, 9.01], [6.14, 3.76, 4.66], [2.49, 6.6, 2.88], [8.64, 7.06, 1.49], [4.78, 1.46, 0.02], [6.01, 8.92, 8.54], [10.6, 8.07, 2.58], [8.74, 9.56, 1.98], [2.59, 4.54, 4.65], [4.63, 0.18, 8.67], [8.68, 2.89, 9.11], [2.33, 2.33, 3.36], [1.6, 9.64, 10.57], [0.21, 0.23, 6.28], [8.67, 1.13, 5.21], [8.77, 4.52, 2.03], [2.41, 7.42, 7.48], [8.47, 9.37, 8.5], [1.96, 9.38, 5.91], [10.64, 8.42, 4.96], [0.11, 4.5, 5.53], [5.58, 4.63, 2.38], [7.15, 10.18, 3.96]], "Si": [[5.13, 1.84, 7.08], [2.8, 0.71, 9.81], [0.21, 3.02, 9.31], [1.94, 0.61, 4.78], [4.28, 8.1, 3.28], [9.06, 0.6, 7.51], [7.58, 7.34, 9.8], [0.56, 1.64, 2.15], [4.07, 9.31, 7.14], [5.27, 9.93, 10.74], [7.32, 5.83, 3.16], [2.97, 5.3, 6.97], [5.35, 5.33, 9.58], [9.7, 6.46, 6.11], [6.48, 1.51, 4.67]], "Ta": [[9.95, 8.55, 10.63], [6.44, 8.2, 1.96], [6.97, 0.79, 9.32], [6.56, 10.41, 6.6], [0.67, 5.26, 8.01], [4.45, 10.4, 4.67], [4.76, 2.24, 2.47], [7.16, 3.16, 0.33], [1.59, 4.75, 0.04], [1.42, 6.67, 5.21], [6.95, 0.51, 1.65], [8.7, 3.62, 4.77], [4.77, 5.76, 4.57], [3.14, 3.17, 8.92], [0.04, 8.6, 7.45], [5.11, 6.83, 7.43], [1.84, 2.83, 6.24], [0.39, 4.1, 2.99], [9.46, 5.27, 10.42], [1.87, 9.14, 3.4]]}}, "density": {"method": "The volume that VASP's r²SCAN gave after the learned potential's quench.", "known_error": "Against 31 measured amorphous metals it was 3% high on average, and its root-mean-square error in a change was 9%.", "g_per_cm3": 9.95}, "resistivity": {"method": "Calculated by the Kubo–Greenwood formula, in r²SCAN without spin, by our plane-wave PAW DFT code, at 500 eV on a shifted 3×3×3 mesh. The formula's delta function is broadened to a half-width of 0.1 eV at 1/e of its height. The conductivity is averaged over the axes. The structure is VASP's relaxed one, with no thermal motion, so the temperature enters only by the Fermi function. Spin–orbit coupling, localisation beyond the cell, and a real sample's impurities, voids and surfaces are left out.", "known_error": "It narrowly missed our bar on 93 measured amorphous metals with under 40% of Mn, Fe and Co. It was about 10% low on average, and the root-mean-square error of the logarithm was 26% (32% among films), against 53% for one constant. By a split made afterwards, the 71 that are based on transition metals give 21% against 28%, with 83% of clearly different pairs in the right order, where our bar is 85%. All ten that measure over 300 µΩ cm came out at 0.4 to 0.7 of that. Only one of the 93 held nitrogen, and none was a boride or phosphide of an early transition metal.", "at_300_k_microohm_cm": 195.0, "at_other_broadenings_microohm_cm": {"0.05 eV": 212.0, "0.2 eV": 185.0, "0.4 eV": 174.0}, "notes_on_the_results": {"cautions": ["Among the checked alloys that were calculated at 100 to 200 µΩ cm, one constant did as well as this method (22%), so a small difference from another such alloy may not be real."]}}, "density_of_states": {"method": "Our sums over the same levels, in r²SCAN without spin, by our plane-wave PAW DFT code, each broadened by exp(−x²/s²) with s = 0.15 eV, and counting both spins.", "known_error": "It wasn't checked against measurements. A measured Sommerfeld coefficient is larger than the bare one, by the electrons' coupling to vibrations and spins.", "at_the_fermi_level_per_ev_and_atom": 0.56}, "run_times": ["r²SCAN ground state and Kubo–Greenwood sums in our DFT code (100 atoms): 214 s on 16 vCPUs (AMD EPYC)."]}